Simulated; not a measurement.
{"material": "amorphous Sb₂₅Ga₁₆Te₅₃Se₆", "family": "selector and phase-change alloys", "design": {"base": "Te", "second": "Se", "second_percent": 6, "third": "Ga", "third_percent": 16, "fourth": "Sb", "fourth_percent": 25}, "nominal_atomic_percent": {"Ga": 16.0, "Sb": 25.0, "Se": 6.0, "Te": 53.0}, "method": "One cell of this glass, which learned potentials quenched from the melt and DFT then relaxed. One cell's values scatter about the glass's. The melts were cooled under a load, which was chosen to bring six trial glasses near their measured densities. So fast a quench leaves more disorder than a real glass has, and the composition may really crystallise or unmix. VASP then calculated the cells in r²SCAN+rVV10 at one k-point, without spin. A cell counts as relaxed if no force is over 0.15 eV/Å. A learned potential proposes how the ions follow a strain or a field, and directions in which it slides are pinned. That can leave one cell's modulus a fifth too high. The moduli are Voigt's averages, an upper bound. Neighbours are counted within 0.4 Å of the sum of their covalent radii but not across four-membered rings, and their means are over the atoms. The mean bond length averages each kind of bond's median. The formation energy is from the elements' crystals and molecules, whose runs had their own cutoff and k-meshes, with no correction. The electrons' responses are plain r²SCAN's. The spectrum is of independent electrons on a finer mesh, with the empty bands raised by HSE06's shift. Tauc's line is fitted where α is 100,000 to 400,000 per cm. The index is at 1550 nm, from that spectrum alone. The index leaves out the defects' absorption, below the Tauc gap or under 0.25 eV in r²SCAN. A nearly gapless cell's index can be a fifth from the others'.", "check_against_measurements": {"summary": "Against measurements on chalcogenide films and glasses, this method's mean error, and its root-mean-square error in a change, were: density 3% low and 4% (32 cases, and 1 with no value); Young's modulus 14% low and 20% (32 cases); index 7% high and 11% (18 cases); dielectric constant κ 4% high and 24% (8 cases, and 2 with no value); Tauc gap 22% low and 29% (27 cases). Over amorphous materials of all sorts, they were 1% high and 2% for 50 bond lengths, and 1% high and 13% for 53 coordination numbers. Between like materials the Tauc gap did no better than predicting no change. There were too few cases to judge dielectric constant κ. No formation energy or thermal conductivity was compared.", "properties": {"density": {"bar": "met", "least_change_taken_as_resolved": "10%"}, "Young's modulus": {"bar": "missed, with an error in a change of 20%, against a bar of 13% and 44% for predicting no change", "least_change_taken_as_resolved": "22%"}, "refractive index": {"bar": "missed, with an error in a change of 11%, against a bar of 3.5% and 22% for predicting no change", "least_change_taken_as_resolved": "13%"}, "mean bond length": {"bar": "missed, with an error in a change of 2.7% among films, against a bar of 2% and 22% for predicting no change", "least_change_taken_as_resolved": "4%"}, "mean coordination number": {"bar": "missed, with an error in a change of 13% (15% among films), against a bar of 10% and 69% for predicting no change", "least_change_taken_as_resolved": "17%"}}, "failed": {"Tauc gap, between like materials": "an error in a change of 29%, against a bar of 9% and 24% for predicting no change"}}, "atoms_in_the_cell": {"Ga": 16, "Sb": 24, "Se": 6, "Te": 52}, "density_g_per_cm3": 5.527, "youngs_modulus_gpa": 16.304, "mean_coordination": 2.857, "mean_bond_length_angstrom": 2.752, "formation_energy_ev_per_atom": -0.141, "bulk_modulus_gpa": 18.712, "shear_modulus_gpa": 6.017, "failures": [], "structure_from_the_learned_potential": {"cubic_cell_side_angstrom": 14.765, "positions_angstrom": {"Ga": [[7.444, 0.866, 14.209], [0.122, 0.887, 4.904], [11.049, 1.975, 13.167], [8.892, 2.887, 6.313], [1.253, 8.84, 14.115], [10.67, 12.574, 7.255], [0.013, 10.921, 11.11], [13.125, 14.45, 10.218], [3.188, 10.217, 2.35], [6.747, 13.06, 11.78], [12.387, 13.597, 4.328], [5.124, 8.346, 14.603], [3.087, 6.328, 7.326], [5.431, 12.419, 0.585], [1.942, 4.124, 4.305], [4.978, 2.922, 6.707]], "Sb": [[5.412, 4.824, 13.032], [11.947, 5.916, 1.089], [6.71, 1.809, 3.49], [11.497, 3.467, 8.92], [8.828, 4.544, 0.685], [14.434, 2.282, 12.27], [1.005, 13.606, 1.951], [9.44, 9.624, 5.826], [9.085, 11.599, 3.593], [7.363, 8.598, 2.983], [2.76, 2.869, 10.295], [9.216, 11.725, 0.339], [2.928, 2.598, 0.858], [12.373, 8.203, 13.859], [2.246, 7.832, 10.74], [8.465, 10.33, 10.244], [4.458, 13.342, 9.222], [12.811, 4.748, 5.021], [14.072, 7.27, 4.431], [11.38, 9.899, 9.933], [14.704, 6.565, 1.691], [9.14, 6.824, 7.153], [8.59, 7.923, 12.387], [2.11, 12.629, 6.012]], "Se": [[5.559, 14.198, 13.607], [6.396, 10.394, 14.497], [12.773, 0.24, 12.707], [2.961, 8.174, 0.979], [3.058, 12.024, 0.773], [6.746, 14.432, 9.78]], "Te": [[12.35, 4.172, 12.573], [4.536, 3.745, 4.217], [6.795, 7.443, 5.57], [6.419, 13.215, 2.852], [2.553, 0.073, 4.018], [4.904, 12.439, 6.583], [5.495, 3.111, 10.821], [8.429, 4.001, 3.971], [2.266, 10.464, 12.361], [8.602, 4.329, 8.485], [9.268, 12.65, 12.435], [6.277, 6.549, 1.371], [6.933, 1.144, 6.476], [12.137, 10.506, 6.457], [3.167, 1.417, 7.88], [14.169, 2.017, 9.41], [5.433, 11.044, 10.773], [5.112, 7.542, 12.078], [1.504, 5.253, 9.198], [9.861, 13.978, 5.098], [11.05, 7.328, 11.039], [12.449, 10.996, 12.312], [7.465, 7.816, 9.242], [1.175, 10.774, 3.989], [5.368, 5.24, 7.827], [2.249, 6.669, 4.833], [10.662, 2.284, 0.977], [5.097, 9.893, 4.052], [10.727, 13.878, 9.465], [14.514, 8.745, 9.54], [8.209, 11.489, 7.582], [8.652, 4.959, 12.587], [0.374, 3.167, 6.152], [1.638, 0.447, 14.409], [6.359, 2.933, 0.662], [13.874, 13.788, 6.443], [13.361, 0.657, 2.768], [3.607, 8.859, 8.018], [12.586, 5.767, 7.644], [11.298, 1.93, 6.544], [11.04, 7.057, 3.587], [2.576, 4.45, 13.554], [8.717, 1.657, 12.064], [8.711, 0.068, 1.638], [0.224, 6.907, 12.689], [11.896, 12.541, 0.712], [12.05, 11.216, 3.263], [14.147, 9.52, 1.022], [0.564, 13.153, 9.971], [9.776, 8.872, 0.188], [0.572, 3.576, 2.154], [1.077, 9.68, 7.172]]}}, "structure_relaxed_by_dft": {"cubic_cell_side_angstrom": 14.961, "positions_angstrom": {"Ga": [[7.517, 0.844, 14.418], [0.068, 0.916, 4.954], [11.213, 1.95, 13.314], [9.013, 3.055, 6.402], [1.325, 9.067, 14.376], [10.671, 12.701, 7.38], [14.955, 11.1, 11.222], [13.146, 14.557, 10.248], [3.39, 10.464, 2.432], [6.817, 13.227, 11.881], [12.485, 13.824, 4.379], [5.253, 8.498, 14.927], [3.125, 6.489, 7.398], [5.475, 12.628, 0.48], [2.012, 4.128, 4.366], [5.083, 3.087, 6.763]], "Sb": [[5.36, 4.842, 13.272], [12.215, 6.007, 1.156], [6.893, 1.848, 3.555], [11.685, 3.635, 9.034], [8.941, 4.479, 0.66], [14.62, 2.09, 12.261], [0.957, 13.769, 1.973], [9.884, 9.637, 5.729], [9.207, 11.747, 3.719], [7.55, 8.722, 3.2], [2.693, 3.042, 10.347], [9.247, 11.611, 0.334], [2.894, 2.48, 0.891], [12.542, 8.276, 14.104], [2.304, 8.144, 10.931], [8.739, 10.491, 10.328], [4.54, 13.583, 9.341], [13.018, 4.776, 5.019], [14.331, 7.301, 4.466], [11.582, 9.757, 10.026], [0.015, 6.657, 1.717], [9.145, 7.048, 7.531], [8.653, 7.819, 12.569], [2.224, 12.913, 6.047]], "Se": [[5.617, 14.412, 13.722], [6.415, 10.59, 14.527], [12.86, 0.149, 12.76], [3.066, 8.431, 1.063], [3.11, 12.241, 0.837], [6.839, 14.66, 9.912]], "Te": [[12.701, 4.072, 12.8], [4.635, 3.773, 4.224], [6.925, 7.233, 5.706], [6.448, 13.502, 2.717], [2.506, 0.122, 4.003], [4.994, 12.775, 6.631], [5.412, 3.147, 11.025], [8.633, 4.065, 3.988], [2.237, 10.704, 12.593], [8.709, 4.464, 8.63], [9.309, 12.781, 12.717], [6.433, 6.74, 1.516], [7.056, 1.328, 6.607], [12.338, 10.804, 6.573], [3.28, 1.596, 7.977], [14.178, 1.922, 9.398], [5.467, 11.282, 10.797], [5.045, 7.594, 12.444], [1.545, 5.487, 9.31], [9.954, 14.167, 5.221], [11.17, 7.275, 11.303], [12.59, 11.072, 12.346], [7.49, 7.975, 9.67], [1.373, 10.965, 4.113], [5.427, 5.397, 7.938], [2.324, 6.688, 4.855], [10.778, 2.25, 0.929], [5.261, 10.038, 4.168], [10.717, 14.039, 9.567], [14.795, 8.953, 9.594], [8.373, 11.298, 7.553], [8.726, 4.85, 12.713], [0.38, 3.208, 6.193], [1.425, 0.408, 14.632], [6.472, 2.959, 0.725], [14.028, 13.971, 6.464], [13.513, 0.66, 2.785], [3.698, 9.026, 7.927], [12.708, 5.898, 7.593], [11.387, 2.021, 6.735], [11.294, 7.133, 3.624], [2.571, 4.457, 13.883], [8.833, 1.619, 12.247], [8.757, 14.951, 1.633], [0.419, 7.099, 12.876], [11.912, 12.729, 0.678], [12.101, 11.459, 3.174], [14.369, 9.584, 1.109], [0.491, 13.387, 10.126], [9.943, 8.789, 0.29], [0.633, 3.585, 2.205], [1.172, 9.874, 7.249]]}}, "run_times": ["melt and quench on a learned NEP in LAMMPS, and an anneal on PET-MAD-S 1.6, 6 runs (98 to 102 atoms): 879 to 1,338 s each on 4 vCPUs (AMD EPYC).", "r²SCAN+rVV10 relaxation in VASP, 6 runs (98 to 102 atoms): 600 to 1,342 s each on 16 vCPUs (AMD EPYC, Intel Xeon).", "r²SCAN response to a field in VASP, 4 runs (98 to 102 atoms): 2,327 to 5,913 s each on 16 vCPUs (AMD EPYC, Intel Xeon).", "r²SCAN+rVV10 force constants in VASP, 2 runs (98 to 102 atoms): 559 to 747 s each on 16 vCPUs (AMD EPYC, Intel Xeon).", "r²SCAN+rVV10 elastic constants in VASP, 6 runs (98 to 102 atoms): 768 to 1,724 s each on 16 vCPUs (AMD EPYC).", "HSE06 levels in VASP, 4 runs (98 to 102 atoms): 187 to 284 s each on 16 vCPUs (AMD EPYC, Intel Xeon).", "r²SCAN optical spectrum in VASP, 4 runs (98 to 102 atoms): 361 to 578 s each on 16 vCPUs (AMD EPYC, Intel Xeon)."]}